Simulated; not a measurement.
{"formula": "Cs2P3", "space_group": "Fmmm", "property": "Seebeck coefficient against doping and temperature", "of": {"carriers": "holes"}, "method": {"name": "Boltzmann equation at a constant relaxation time, on HSE06's bands with spin–orbit coupling, as our own script fitted them to its levels and r²SCAN's", "program": "The DFT code and BoltzTraP2 26.3.1", "known_error": "In our only tests with gaps over 1 eV in r²SCAN, on three oxides and TiCoSb, whose gaps reach 2.2 eV, it fell short of all 14 measured coefficients, typically by a third."}, "notes": ["BoltzTraP2 interpolated the bands from 159 k-points that symmetry leaves distinct, and misses further points near the edges by about 2 meV.", "Each mass is that of one parabolic band with as many holes and the same conductivity or Seebeck coefficient.", "The values without an axis are for grains of all orientations side by side.", "While one sign of carrier conducts, the coefficient depends on how the relaxation time changes with energy, and not on its length. The second set of values has scattering in proportion to the density of states, which in doped crystals missed measurements by more, nearly always falling short, and sometimes had the wrong sign.", "The highest power factor is sought among the dopings of 10¹⁷ to 10²¹ per cm³ that give the coefficient the carriers' own sign, and leave the Fermi level within 0.5 eV of the gap.", "Doping only moves the Fermi level in the static crystal's bands, which is crude at 10²¹ per cm³. Phonon drag and polarons are left out, and whether the crystal can be so doped or so heated isn't calculated."], "caution": "Some of these results are doubtful; see the notes after them.", "values": {"net_doping_per_cm3": [1e+18, 1e+19, 1e+20, 1e+21], "seebeck_coefficient_microvolt_per_K": {"300 K": [483, 288, 118, 44], "600 K": [586, 389, 205, 81], "900 K": [655, 460, 269, 114]}, "seebeck_coefficient_with_scattering_by_density_of_states_microvolt_per_K": {"300 K": [427, 234, 72, -25], "600 K": [515, 318, 131, -13], "900 K": [573, 377, 184, 21]}, "seebeck_coefficient_by_axis_microvolt_per_K": {"a": {"300 K": [493, 298, 128, 45], "600 K": [605, 408, 224, 102], "900 K": [684, 489, 299, 150]}, "b": {"300 K": [480, 285, 115, 49], "600 K": [583, 386, 202, 80], "900 K": [651, 455, 263, 105]}, "c": {"300 K": [482, 288, 117, 35], "600 K": [581, 384, 198, 68], "900 K": [644, 450, 259, 102]}}, "conductivity_over_relaxation_time_1e18_per_ohm_m_s": {"300 K": [0.032, 0.32, 3.0, 18], "600 K": [0.027, 0.27, 2.5, 15], "900 K": [0.02, 0.2, 1.9, 13]}, "conductivity_over_relaxation_time_by_axis_1e18_per_ohm_m_s": {"a": {"300 K": [0.015, 0.14, 1.4, 11], "600 K": [0.013, 0.13, 1.3, 9.7], "900 K": [0.011, 0.11, 1.1, 8.7]}, "b": {"300 K": [0.052, 0.51, 4.7, 28], "600 K": [0.042, 0.42, 3.9, 24], "900 K": [0.031, 0.31, 2.9, 19]}, "c": {"300 K": [0.03, 0.3, 2.8, 15], "600 K": [0.025, 0.24, 2.3, 13], "900 K": [0.018, 0.18, 1.7, 11]}}, "undoped_seebeck_coefficient_microvolt_per_K": {"900 K": -51}, "undoped_seebeck_coefficient_with_scattering_by_density_of_states_microvolt_per_K": {"900 K": 187}, "undoped_seebeck_coefficient_by_axis_microvolt_per_K": {"a": {"900 K": -128}, "b": {"900 K": 215}, "c": {"900 K": -280}}, "undoped_conductivity_over_relaxation_time_1e18_per_ohm_m_s": {"900 K": 0.0013}, "undoped_conductivity_over_relaxation_time_by_axis_1e18_per_ohm_m_s": {"a": {"900 K": 0.00081}, "b": {"900 K": 0.0016}, "c": {"900 K": 0.0016}}, "undoped_carriers_of_each_sign_per_cm3": {"900 K": 3.2e+16}, "fermi_level_below_the_valence_band_top_eV": {"300 K": [-0.08, -0.02, 0.07, 0.26], "600 K": [-0.22, -0.1, 0.03, 0.23], "900 K": [-0.4, -0.22, -0.04, 0.19]}, "conductivity_mass_in_electron_masses": {"300 K": [0.87, 0.88, 0.95, 1.6], "600 K": [1.1, 1.1, 1.1, 1.8], "900 K": [1.4, 1.4, 1.5, 2.2]}, "seebeck_mass_in_electron_masses": {"300 K": [0.92, 0.92, 0.95, 1.5], "600 K": [1.0, 1.0, 1.1, 1.4], "900 K": [1.2, 1.2, 1.2, 1.4]}, "highest_power_factor_over_relaxation_time_1e10_W_per_m_K2_s": {"300 K": 4.1, "600 K": 12, "900 K": 19}, "doping_at_that_power_factor_per_cm3": {"300 K": 7e+19, "600 K": 4e+20, "900 K": 5e+20}, "seebeck_coefficient_at_that_power_factor_microvolt_per_K": {"300 K": 137, "600 K": 127, "900 K": 157}, "gap_of_these_bands_eV": 1.37}, "structure": {"cell": {"a": 9.389, "b": 9.996, "c": 14.922}, "sites": [["Cs", "8f", 0.25, 0.25, 0.25], ["Cs", "8h", 0, 0.2135, 0], ["P", "8i", 0, 0, 0.355], ["P", "16n", 0.1977, 0, 0.428]], "relaxed_in": "r²SCAN+rVV10", "starting_structure": "a measured one from the Crystallography Open Database"}, "ground_state": {"method": "r²SCAN+rVV10", "program": "dft", "energy_above_hull_meV_per_atom": 0, "magnetic_order": "none"}, "notes_on_the_results": {"notes": ["The bands are r²SCAN's, corrected by a fit to HSE06's own levels at 74 k-points. Near the edges the fit misses a point that is left out of it by about 8 meV, on average.", "The bands have a gap of 1.37 eV, against a gap of 1.05 eV in r²SCAN with spin–orbit coupling.", "Within 0.3 eV of their top, the valence bands have maxima at the zone-boundary point k = (0, 1, 0) (one valley) and at the zone-boundary point k = (0, 0, 1) (one valley, 0.20 eV lower). Here k is in the reciprocal axes of the conventional cell. Valleys with a barrier of under 15 meV between them count as one.", "The undoped values hang on the gap, and the coefficient above all on the assumption that electrons and holes have the same relaxation time. At 900 K the two sets disagree even in its sign, so the bands alone don't settle it. At 900 K they hold only for a perfect crystal, since a real one's defects can outnumber so few carriers. At 300 and 600 K the gap is too wide for the sums to give them.", "The remaining notes are on the crystal's structure and ground state.", "At its size, the gap in r²SCAN+rVV10 is typically 20 to 40% too narrow, by our tests, and can be under half the real one."]}, "run_times": {"this_property": ["r²SCAN single point, 2 runs (10 atoms): 8 s (32 k-points) and 12 s (128 k-points) on 4 vCPUs (Intel Xeon 6975P-C).", "r²SCAN single point with band energies, 2 runs (10 atoms, 32 k-points): 4 s (bands at 4 k-points) and 7 s (bands at 41 k-points) on 4 vCPUs.", "r²SCAN+SOC single point with band energies, 6 runs (10 atoms, 32 k-points): from 7 s (bands at 7 k-points) to 45 s (bands at 109 k-points) on 16 vCPUs (Intel Xeon), summing to 2.0 min.", "Gaussian-process model of a hybrid's correction to the bands, 4 runs: 1 s each on 4 vCPUs (Intel Xeon), summing to 4 s.", "HSE06+SOC single point with band energies, 3 runs (10 atoms, 16 k-points, light settings): from 60 s (bands at 20 k-points) to 2.0 min (bands at 27 k-points) on 16 vCPUs, summing to 4.7 min.", "BoltzTraP2, band interpolation and Boltzmann transport (10 atoms, 6 bands, 159 irreducible k-points): 3 s on 4 vCPUs (Intel Xeon).", "BoltzTraP2, band interpolation and search for valleys (10 atoms, 6 bands, 159 irreducible k-points): 2 s on 4 vCPUs (Intel Xeon).", "Together these used 1.8 vCPU-hours."]}}